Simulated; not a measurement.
{"formula": "Np2N", "space_group": "P-3m1", "property": "plasma frequency and Fermi velocity", "method": {"name": "r²SCAN", "program": "The DFT code and BoltzTraP2 26.3.1", "known_error": "In our tests on 28 metals, its plasma frequencies missed the measured ones by 13% in the median and were mostly too high, most of all in the magnets Fe and FeSn, at 1.7 and 2.6 times the measured."}, "notes": ["BoltzTraP2 interpolated the bands from 619 irreducible k-points. The sums over the Fermi surface are at 300 K, without spin–orbit coupling. The plasma frequency is Drude's, unscreened. All electrons are taken to have one mean free path λ, which isn't calculated. Correlations that make electrons heavier are left out.", "In reality an actinide's 5f bands are much changed by spin–orbit coupling and by correlation, which are left out, so these figures are only a rough guide wherever those bands reach the Fermi level.", "These are the figures of the magnetic order that is given, and can change much with that order.", "The remaining notes are on the crystal's structure and ground state.", "A partly filled 5f shell has several states in r²SCAN, and a calculation can end in one that is up to 0.1 eV per atom above the lowest, with another gap and another ranking of the magnetic orders. In our tests, r²SCAN's volumes for metals with moments on uranium, plutonium or americium ran from 6% too small to 15% too large.", "The ground state's moments on neptunium are the spins alone, without the orbital moments that spin–orbit coupling brings. The real moments on neptunium, and their order, may be quite different, and in many such metals they vanish.", "DFT can miss strong correlation in the 5f bands of neptunium, so the real states at the Fermi level may be quite different."], "caution": "The crystal's structure or ground state is in some doubt; see the notes after the results.", "structure": {"cell": {"a": 3.378, "c": 4.383}, "sites": [["Np", "2d", "1/3", "2/3", 0.3344], ["N", "1a", 0, 0, 0]], "relaxed_in": "r²SCAN", "starting_structure": "a guess, made by putting other elements into another crystal's structure, and relaxing or resizing it with learned potentials"}, "values": {"plasma_frequency_eV": 2.7, "rms_fermi_velocity_1e5_m_per_s": 1.96, "resistivity_times_mean_free_path_1e-16_ohm_m2": 14.1, "lowest_plasma_frequency_eV": 2.36, "highest_plasma_frequency_eV": 2.86, "resistivity_times_mean_free_path_along_best_axis_1e-16_ohm_m2": 13.2, "resistivity_times_mean_free_path_along_worst_axis_1e-16_ohm_m2": 16.3}, "ground_state": {"method": "r²SCAN", "program": "dft", "energy_above_hull_meV_per_atom": 9, "magnetic_order": "antiferromagnetic"}, "notes_on_the_results": {"notes": ["The plasma frequency is 2.86 eV in the ab plane and 2.36 along c, with a root mean square of 2.70. On their own k-mesh, these sums have 1.05 states per eV and atom at the Fermi level.", "The resistivity times λ is 13.2 × 10⁻¹⁶ Ω m² in the ab plane and 16.3 along c, with a harmonic mean of 14.1.", "The remaining notes are on the crystal's structure and ground state.", "Only some starts reach its moments, and DFT often gives such a metal moments that the real one lacks, so this one's may not be real.", "The moments vanish in a run with spin–orbit coupling, so the magnetic order that is given may exist only without it."]}, "run_times": {"this_property": ["r²SCAN single point with band energies, 5 runs (6 atoms, 3,087 k-points, spin-polarised): from 44 s (bands at 290 k-points) to 2.0 min (bands at 619 k-points) on 16 vCPUs, summing to 6.7 min.", "BoltzTraP2, band interpolation and Boltzmann transport, 3 runs (6 atoms, 14 bands): from 5 s (100 irreducible k-points) to 7 s (619 irreducible k-points) on 4 vCPUs (Intel Xeon), summing to 18 s.", "Together these used 1.8 vCPU-hours."]}}